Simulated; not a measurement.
{"material": "KTa₀.₅Nb₀.₅O₃/PbTiO₃ on Sr₀.₅Pb₀.₅Sn₀.₇₅Ti₀.₂₅O₃(001)", "family": "junctions of perovskite oxides", "design": {"substrate": "Sr0.5Pb0.5Sn0.75Ti0.25O3", "face": "001", "first": "KTa0.5Nb0.5O3", "second": "PbTiO3"}, "junction": "KTa₀.₅Nb₀.₅O₃/PbTiO₃ on Sr₀.₅Pb₀.₅Sn₀.₇₅Ti₀.₂₅O₃(001)", "structure": "perovskite", "substrate": "Sr₀.₅Pb₀.₅Sn₀.₇₅Ti₀.₂₅O₃", "face": "(001)", "method": {"program": "dft", "version": "0.2.0 for most permittivities and relaxations of superlattices", "settings": "PAW at 520 eV. Each layer is relaxed in r²SCAN as a strained bulk crystal. Its band edges are those of a dielectric-dependent hybrid, which is PBE0 with its share of exact exchange set once to the inverse of the layer's electronic permittivity in r²SCAN. r²SCAN adds the shifts from a finer k-mesh and from spin–orbit coupling. The potentials at the atoms of an r²SCAN superlattice line up the two layers, whose middles are held while the interfaces relax, and the barriers are the mean of its two interfaces'."}, "check_against_measurements": {"summary": "The barrier for holes was compared with five measured junctions (Schafranek et al., 2011; Treske et al., 2015; Baniecki et al., 2017; Kim et al., 2019; Hoffmann et al., 2026), which are too few for a verdict. Two of the five are photoemission values that their authors think 0.3 and 0.4 eV too small, and two more junctions were left out since laboratories disagree. Its mean error was 0.58 eV in a value, more than the measured values' mean size of 0.34 eV, and 0.43 eV in a change between two junctions, which beats predicting no change (0.73 eV) only through one of the five. Two barriers calculated as 1.1 eV were measured as 0.16 and 0.30 eV, and one calculated as −0.54 eV as 0.15 eV. HSE06, which hadn't been chosen beforehand, did better on the same five, with 0.37 eV in a value and 0.16 eV in a change. The barrier for electrons did worse than predicting no change, with a mean error of 1.2 eV on six junctions, whose values were derived from valence offsets and gaps, or from tunnelling fits that their authors call underestimates (Kim et al., 2017 and 2019; Cho et al., 2021). Alloys and the gaps are unchecked.", "properties": {"barrier for holes": {"bar": "missed, with too few cases, an error in a change of 0.43 eV, against a bar of 0.35 and 0.73 for predicting no change, and an error in a value of 0.58 eV, against a bar of 0.17", "least_change_taken_as_resolved": "0.75 eV"}}, "failed": {"barrier for electrons": "an error in a change of 0.83 eV, against a bar of 0.13 and 0.27 for predicting no change"}}, "warnings": "An alloy is one small ordered cell, the interfaces are undoped, and the atoms don't vibrate. Whether a layer could be grown, or would relax its strain, separate or take another structure, is untested. Each bulk layer keeps a centre of inversion, so a ferroelectric is calculated unpolarised. The superlattice's free planes can polarise. In five junctions with a titanate, barring their moves in the plane changed the r²SCAN line-up by up to 0.05 eV. Relaxed in the DFT code's r²SCAN, eleven alloys' lattice constants lay from 0.1% below to 0.8% above the interpolated ones, so an alloy's strains can be out by that much. Two B cations in equal amounts are in rock-salt order, whose gap may be far from a random alloy's. The layers share an AO plane at one interface and a BO₂ plane at the other, and the barriers are the mean of the two. Those planes leave no charge even where the cations' valences differ, so any electron gas is left out.", "definitions": "The barrier for electrons is the second layer's conduction edge less the first's, and that for holes is the first's valence edge less the second's. Of the four methods, the last is the result, and the only one that the check against measurements speaks of. The substrate only sets the lattice in the plane. Strain is positive under tension, against a lattice that in an alloy is interpolated linearly between calculated ones.", "barriers_from_the_first_layer_into_the_second_eV": {"r²SCAN": {"electrons": 0.144, "holes": -0.622}, "HSE06": {"electrons": 0.354, "holes": -0.921}, "dielectric-dependent hybrid": {"electrons": 0.119, "holes": -1.079}, "that hybrid with spin–orbit coupling": {"electrons": 0.161, "holes": -1.07}}, "calculated_alignment": "staggered (type II)", "layers": [{"material": "KTa₀.₅Nb₀.₅O₃", "is_an_ordered_model_of_an_alloy": true, "strains_along_the_cell_vectors_in_the_plane_percent": [0.8, 0.8], "principal_strains_in_the_plane_percent": [0.8, 0.8], "strain_along_the_growth_percent": -0.29, "mean_bonds_A": {"Ta–O": 2.003, "Nb–O": 2.007}, "mean_B_O_B_angles_degrees": {"in the plane": 180.0, "across the plane": 180.0}, "electronic_permittivity_r2scan": 5.34, "share_of_exact_exchange": 0.187, "orbitals_of_the_edges_r2scan": {"valence": {"O 2p": 1.0}, "conduction": {"O 2p": 0.005, "Ta 5d": 0.421, "Nb 4d": 0.574}}, "gap_eV": {"r²SCAN": 2.187, "HSE06": 3.098, "dielectric-dependent hybrid": 3.305, "that hybrid with spin–orbit coupling": 3.227}, "structure_before_relaxing_A": {"symbols": ["O", "O", "O", "O", "O", "O", "O", "O", "O", "O", "O", "O", "Ta", "Nb", "Nb", "Ta", "K", "K", "K", "K"], "cell": [[5.692, 0.0, 0.0], [0.0, 5.692, 0.0], [0.0, 0.0, 7.948058]], "positions": [[1.2807, 1.5653, -0.198703], [4.1267, 1.2807, 0.198703], [1.5653, 4.4113, -0.198703], [4.4113, 4.1267, 0.198703], [0.284598, 0.0, 1.987015], [2.561402, 2.846, 1.987015], [1.2807, 1.5653, 4.172732], [4.1267, 1.2807, 3.775326], [1.5653, 4.4113, 4.172732], [4.4113, 4.1267, 3.775326], [-0.284598, 0.0, 5.961044], [3.130598, 2.846, 5.961044], [0.0, 0.0, 0.0], [2.846, 2.846, 0.0], [0.0, 0.0, 3.974029], [2.846, 2.846, 3.974029], [2.846, 0.0, 1.987015], [0.0, 2.846, 1.987015], [2.846, 0.0, 5.961044], [0.0, 2.846, 5.961044]]}, "structure_after_relaxing_A": {"symbols": ["O", "O", "O", "O", "O", "O", "O", "O", "O", "O", "O", "O", "Ta", "Nb", "Nb", "Ta", "K", "K", "K", "K"], "cell": [[5.692, 0.0, 0.0], [0.0, 5.692, 0.0], [-0.000308, 0.0, 7.963102]], "positions": [[1.420827, 1.420825, 7.962986], [4.2712, 1.421165, 0.00012], [1.420492, 4.270835, 7.962982], [4.270866, 4.271175, 0.000116], [6e-05, -1e-06, 1.99085], [2.845787, 2.845999, 1.990702], [1.425047, 1.424835, 3.981671], [4.26698, 1.425175, 3.981435], [1.424712, 4.266825, 3.981667], [4.266646, 4.267165, 3.981431], [5.691633, 1e-06, 5.972253], [2.845906, 2.846001, 5.972401], [-0.0, -0.0, 0.0], [2.846, 2.846, 0.0], [-0.000154, -0.0, 3.981551], [2.845846, 2.846, 3.981551], [2.845803, -5.3e-05, 1.990746], [4.4e-05, 2.845947, 1.990805], [2.84589, 5.3e-05, 5.972357], [-0.000351, 2.846053, 5.972297]]}}, {"material": "PbTiO₃", "is_an_ordered_model_of_an_alloy": false, "strains_along_the_cell_vectors_in_the_plane_percent": [2.3, 2.3], "principal_strains_in_the_plane_percent": [2.3, 2.3], "strain_along_the_growth_percent": -1.86, "mean_bonds_A": {"Ti–O": 1.99}, "mean_B_O_B_angles_degrees": {"in the plane": 172.6, "across the plane": 170.4}, "electronic_permittivity_r2scan": 7.63, "share_of_exact_exchange": 0.131, "orbitals_of_the_edges_r2scan": {"valence": {"O 2p": 0.742, "Pb 6s": 0.256}, "conduction": {"O 2p": 0.006, "Ti 3d": 0.993}}, "gap_eV": {"r²SCAN": 1.709, "HSE06": 2.531, "dielectric-dependent hybrid": 2.345, "that hybrid with spin–orbit coupling": 2.318}, "structure_before_relaxing_A": {"symbols": ["O", "O", "O", "O", "O", "O", "O", "O", "O", "O", "O", "O", "Ti", "Ti", "Ti", "Ti", "Pb", "Pb", "Pb", "Pb"], "cell": [[5.692, 0.0, 0.0], [0.0, 5.692, 0.0], [0.0, 0.0, 7.762344]], "positions": [[1.2807, 1.5653, -0.194051], [4.1267, 1.2807, 0.194051], [1.5653, 4.4113, -0.194051], [4.4113, 4.1267, 0.194051], [0.284611, 0.0, 1.940586], [2.561389, 2.846, 1.940586], [1.2807, 1.5653, 4.075223], [4.1267, 1.2807, 3.687121], [1.5653, 4.4113, 4.075223], [4.4113, 4.1267, 3.687121], [-0.284611, 0.0, 5.821758], [3.130611, 2.846, 5.821758], [0.0, 0.0, 0.0], [2.846, 2.846, 0.0], [0.0, 0.0, 3.881172], [2.846, 2.846, 3.881172], [2.846, 0.0, 1.940586], [0.0, 2.846, 1.940586], [2.846, 0.0, 5.821758], [0.0, 2.846, 5.821758]]}, "structure_after_relaxing_A": {"symbols": ["O", "O", "O", "O", "O", "O", "O", "O", "O", "O", "O", "O", "Ti", "Ti", "Ti", "Ti", "Pb", "Pb", "Pb", "Pb"], "cell": [[5.692, 0.0, 0.0], [0.0, 5.692, 0.0], [0.0, 0.0, 7.722925]], "positions": [[1.422644, 1.423365, 7.593458], [4.268644, 1.422635, 0.129467], [1.423356, 4.269365, 7.593458], [4.269356, 4.268635, 0.129467], [0.162421, -0.000175, 1.930731], [2.683579, 2.845825, 1.930731], [1.422644, 1.423365, 3.990929], [4.268644, 1.422635, 3.731995], [1.423356, 4.269365, 3.990929], [4.269356, 4.268635, 3.731995], [5.529579, 0.000175, 5.792194], [3.008421, 2.846175, 5.792194], [0.0, -0.0, 0.0], [2.846, 2.846, 0.0], [0.0, -0.0, 3.861462], [2.846, 2.846, 3.861462], [2.880987, 0.000387, 1.930731], [-0.034987, 2.846387, 1.930731], [2.811013, -0.000387, 5.792194], [0.034987, 2.845613, 5.792194]]}}], "superlattice": {"thicknesses_A": {"KTa₀.₅Nb₀.₅O₃": 21.9, "PbTiO₃": 25.1}, "atoms_held": [1, 3, 6, 8, 11, 14, 17, 20, 23, 26, 29, 31, 34, 36, 39, 42, 45, 48, 51, 53, 56, 59, 63, 66, 70, 73, 76, 79, 82, 85, 89, 92, 95, 98, 102, 105, 108, 111, 115, 118], "structure_before_relaxing_A": {"symbols": ["O", "O", "O", "O", "O", "O", "O", "O", "O", "O", "O", "O", "O", "O", "O", "O", "O", "O", "O", "O", "O", "O", "O", "O", "O", "O", "O", "O", "O", "O", "O", "O", "O", "Ta", "Ta", "Ta", "Nb", "Nb", "Nb", "Nb", "Nb", "Ta", "Ta", "Ta", "K", "K", "K", "K", "K", "K", "K", "K", "K", "K", "K", "O", "O", "O", "O", "O", "O", "O", "O", "O", "O", "O", "O", "O", "O", "O", "O", "O", "O", "O", "O", "O", "O", "O", "O", "O", "O", "O", "O", "O", "O", "O", "O", "O", "O", "O", "O", "O", "O", "O", "Ti", "Ti", "Ti", "Ti", "Ti", "Ti", "Ti", "Ti", "Ti", "Ti", "Ti", "Ti", "Ti", "Pb", "Pb", "Pb", "Pb", "Pb", "Pb", "Pb", "Pb", "Pb", "Pb", "Pb", "Pb", "Pb"], "cell": [[5.692, 0.0, 0.0], [0.0, 5.692, 0.0], [-0.000847, 0.0, 46.998037]], "positions": [[1.420288, 1.420825, 46.997921], [1.420827, 1.420825, 7.962986], [1.420519, 1.420825, 15.926088], [4.270892, 1.421165, 7.963222], [4.270584, 1.421165, 15.926324], [1.419953, 4.270835, 46.997917], [1.420492, 4.270835, 7.962982], [1.420184, 4.270835, 15.926084], [4.270558, 4.271175, 7.963218], [4.27025, 4.271175, 15.92632], [6e-05, 5.691999, 1.99085], [5.691752, 5.691999, 9.953952], [5.691444, 5.691999, 17.917054], [2.845787, 2.845999, 1.990702], [2.845479, 2.845999, 9.953804], [2.845171, 2.845999, 17.916906], [1.425047, 1.424835, 3.981671], [1.424739, 1.424835, 11.944773], [1.424431, 1.424835, 19.907875], [4.26698, 1.425175, 3.981435], [4.266672, 1.425175, 11.944537], [4.266364, 1.425175, 19.907639], [1.424712, 4.266825, 3.981667], [1.424404, 4.266825, 11.944769], [1.424096, 4.266825, 19.907871], [4.266646, 4.267165, 3.981431], [4.266338, 4.267165, 11.944533], [4.26603, 4.267165, 19.907635], [5.691633, 1e-06, 5.972253], [5.691325, 1e-06, 13.935355], [2.845906, 2.846001, 5.972401], [2.845598, 2.846001, 13.935503], [2.84529, 2.846001, 21.898605], [-0.0, -0.0, -0.0], [5.691692, -0.0, 7.963102], [5.691384, -0.0, 15.926204], [2.845692, 2.846, 7.963102], [2.845384, 2.846, 15.926204], [5.691846, -0.0, 3.981551], [5.691538, -0.0, 11.944653], [5.69123, -0.0, 19.907755], [2.845846, 2.846, 3.981551], [2.845538, 2.846, 11.944653], [2.84523, 2.846, 19.907755], [2.845803, 5.691947, 1.990746], [2.845495, 5.691947, 9.953848], [2.845187, 5.691947, 17.91695], [4.4e-05, 2.845947, 1.990805], [5.691736, 2.845947, 9.953907], [5.691428, 2.845947, 17.917009], [2.84589, 5.3e-05, 5.972357], [2.845582, 5.3e-05, 13.935459], [5.691649, 2.846053, 5.972297], [5.691341, 2.846053, 13.935399], [5.691033, 2.846053, 21.898501], [1.421797, 1.423365, 23.699795], [1.421797, 1.423365, 31.42272], [1.421797, 1.423365, 39.145645], [4.267797, 1.422635, 23.958729], [4.267797, 1.422635, 31.681654], [4.267797, 1.422635, 39.404579], [4.268644, 1.422635, 0.129467], [1.422509, 4.269365, 23.699795], [1.422509, 4.269365, 31.42272], [1.422509, 4.269365, 39.145645], [4.268509, 4.268635, 23.958729], [4.268509, 4.268635, 31.681654], [4.268509, 4.268635, 39.404579], [4.269356, 4.268635, 0.129467], [0.161574, 5.691825, 25.759993], [0.161574, 5.691825, 33.482918], [0.161574, 5.691825, 41.205843], [2.682732, 2.845825, 25.759993], [2.682732, 2.845825, 33.482918], [2.682732, 2.845825, 41.205843], [1.421797, 1.423365, 27.820191], [1.421797, 1.423365, 35.543116], [1.421797, 1.423365, 43.266041], [4.267797, 1.422635, 27.561257], [4.267797, 1.422635, 35.284182], [4.267797, 1.422635, 43.007107], [1.422509, 4.269365, 27.820191], [1.422509, 4.269365, 35.543116], [1.422509, 4.269365, 43.266041], [4.268509, 4.268635, 27.561257], [4.268509, 4.268635, 35.284182], [4.268509, 4.268635, 43.007107], [5.528732, 0.000175, 21.898531], [5.528732, 0.000175, 29.621456], [5.528732, 0.000175, 37.344381], [5.528732, 0.000175, 45.067306], [3.007574, 2.846175, 29.621456], [3.007574, 2.846175, 37.344381], [3.007574, 2.846175, 45.067306], [5.691153, 0.0, 23.829262], [5.691153, 0.0, 31.552187], [5.691153, 0.0, 39.275112], [2.845153, 2.846, 23.829262], [2.845153, 2.846, 31.552187], [2.845153, 2.846, 39.275112], [2.846, 2.846, 0.0], [5.691153, 0.0, 27.690724], [5.691153, 0.0, 35.413649], [5.691153, 0.0, 43.136574], [2.845153, 2.846, 27.690724], [2.845153, 2.846, 35.413649], [2.845153, 2.846, 43.136574], [2.88014, 0.000387, 25.759993], [2.88014, 0.000387, 33.482918], [2.88014, 0.000387, 41.205843], [5.656166, 2.846387, 25.759993], [5.656166, 2.846387, 33.482918], [5.656166, 2.846387, 41.205843], [2.810166, 5.691613, 21.898531], [2.810166, 5.691613, 29.621456], [2.810166, 5.691613, 37.344381], [2.810166, 5.691613, 45.067306], [0.03414, 2.845613, 29.621456], [0.03414, 2.845613, 37.344381], [0.03414, 2.845613, 45.067306]]}, "structure_after_relaxing_A": {"symbols": ["O", "O", "O", "O", "O", "O", "O", "O", "O", "O", "O", "O", "O", "O", "O", "O", "O", "O", "O", "O", "O", "O", "O", "O", "O", "O", "O", "O", "O", "O", "O", "O", "O", "Ta", "Ta", "Ta", "Nb", "Nb", "Nb", "Nb", "Nb", "Ta", "Ta", "Ta", "K", "K", "K", "K", "K", "K", "K", "K", "K", "K", "K", "O", "O", "O", "O", "O", "O", "O", "O", "O", "O", "O", "O", "O", "O", "O", "O", "O", "O", "O", "O", "O", "O", "O", "O", "O", "O", "O", "O", "O", "O", "O", "O", "O", "O", "O", "O", "O", "O", "O", "Ti", "Ti", "Ti", "Ti", "Ti", "Ti", "Ti", "Ti", "Ti", "Ti", "Ti", "Ti", "Ti", "Pb", "Pb", "Pb", "Pb", "Pb", "Pb", "Pb", "Pb", "Pb", "Pb", "Pb", "Pb", "Pb"], "cell": [[5.692, 0.0, 0.0], [0.0, 5.692, 0.0], [-0.000847, 0.0, 46.998037]], "positions": [[1.36759, 1.419564, 46.994469], [1.420827, 1.420825, 7.962986], [1.451438, 1.424606, 15.919833], [4.270892, 1.421165, 7.963222], [4.302566, 1.416995, 15.92506], [1.367255, 4.272096, 46.994465], [1.420492, 4.270835, 7.962982], [1.451103, 4.267054, 15.919829], [4.270558, 4.271175, 7.963218], [4.302232, 4.275345, 15.925056], [-0.034657, 5.691999, 2.019019], [5.691752, 5.691999, 9.953952], [5.704256, 5.691999, 17.908914], [2.830122, 2.845999, 2.009397], [2.845479, 2.845999, 9.953804], [2.837474, 2.845999, 17.905812], [1.400744, 1.412768, 3.995468], [1.424739, 1.424835, 11.944773], [1.405116, 1.420727, 19.899614], [4.248841, 1.43163, 4.000081], [4.266672, 1.425175, 11.944537], [4.23678, 1.420923, 19.889788], [1.400409, 4.278892, 3.995464], [1.424404, 4.266825, 11.944769], [1.404781, 4.270933, 19.89961], [4.248507, 4.26071, 4.000077], [4.266338, 4.267165, 11.944533], [4.236446, 4.271417, 19.889784], [5.680827, 1e-06, 5.981987], [5.691325, 1e-06, 13.935355], [2.827531, 2.846001, 5.980566], [2.845598, 2.846001, 13.935503], [2.844569, 2.846001, 21.857239], [0.110396, 0.0, 0.080237], [5.691692, 0.0, 7.963102], [5.590467, 0.0, 15.919218], [2.845692, 2.846, 7.963102], [2.737417, 2.846, 15.924247], [5.818463, 0.0, 4.018579], [5.691538, 0.0, 11.944653], [5.835543, 0.0, 19.891318], [2.971701, 2.846, 3.97221], [2.845538, 2.846, 11.944653], [2.961749, 2.846, 19.90263], [2.903248, 5.691947, 2.008177], [2.845495, 5.691947, 9.953848], [2.862246, 5.691947, 17.900599], [0.070483, 2.845947, 2.009598], [5.691736, 2.845947, 9.953907], [5.68833, 2.845947, 17.90267], [2.880509, 5.3e-05, 5.988985], [2.845582, 5.3e-05, 13.935459], [5.719917, 2.846053, 5.989697], [5.691341, 2.846053, 13.935399], [5.761783, 2.846053, 21.920358], [1.416789, 1.388172, 23.813695], [1.421797, 1.423365, 31.42272], [1.339261, 1.418292, 39.188144], [4.198483, 1.421832, 23.85432], [4.267797, 1.422635, 31.681654], [4.191915, 1.421595, 39.350688], [4.214325, 1.425437, 0.011645], [1.417501, 4.304558, 23.813695], [1.422509, 4.269365, 31.42272], [1.339973, 4.274438, 39.188144], [4.199195, 4.269438, 23.85432], [4.268509, 4.268635, 31.681654], [4.192627, 4.269675, 39.350688], [4.215037, 4.265833, 0.011645], [0.082992, 5.691825, 25.751769], [0.161574, 5.691825, 33.482918], [-0.081485, 5.691825, 41.210727], [2.826979, 2.845825, 25.760648], [2.682732, 2.845825, 33.482918], [2.664178, 2.845825, 41.218932], [1.492449, 1.43082, 27.759466], [1.421797, 1.423365, 35.543116], [1.321954, 1.428727, 43.173114], [4.347183, 1.426859, 27.612829], [4.267797, 1.422635, 35.284182], [4.170885, 1.411441, 43.12272], [1.493161, 4.26191, 27.759466], [1.422509, 4.269365, 35.543116], [1.322666, 4.264003, 43.173114], [4.347895, 4.264411, 27.612829], [4.268509, 4.268635, 35.284182], [4.171597, 4.279829, 43.12272], [5.573898, 0.000175, 21.853493], [5.657183, 0.000175, 29.621352], [5.528732, 0.000175, 37.344381], [5.538963, 0.000175, 45.077709], [3.044315, 2.846175, 29.625117], [3.007574, 2.846175, 37.344381], [2.737493, 2.846175, 45.087596], [5.894593, 0.0, 23.831783], [5.691153, 0.0, 31.552187], [5.823695, 0.0, 39.25662], [2.951129, 2.846, 23.824562], [2.845153, 2.846, 31.552187], [3.01837, 2.846, 39.287836], [3.020597, 2.846, 0.091904], [5.536779, 0.0, 27.677401], [5.691153, 0.0, 35.413649], [5.86111, 0.0, 43.129336], [2.699352, 2.846, 27.691042], [2.845153, 2.846, 35.413649], [3.020901, 2.846, 43.167556], [2.821426, 0.000387, 25.758899], [2.88014, 0.000387, 33.482918], [3.142088, 0.000387, 41.208977], [5.585383, 2.846387, 25.746758], [5.656166, 2.846387, 33.482918], [5.980803, 2.846387, 41.219104], [3.118715, 5.691613, 22.055723], [2.618909, 5.691613, 29.640979], [2.810166, 5.691613, 37.344381], [3.097811, 5.691613, 45.069155], [-0.158576, 2.845613, 29.619053], [0.03414, 2.845613, 37.344381], [0.314198, 2.845613, 45.086109]]}}, "run_times": ["r²SCAN relaxation of a strained layer in the DFT code, 4 runs (20 atoms): 29 to 50 s each on 16 vCPUs (AMD EPYC, Intel Xeon).", "r²SCAN bands and permittivity of a strained layer in the DFT code, 2 runs (20 atoms): 73 to 170 s each on 16 vCPUs (AMD EPYC, Intel Xeon).", "r²SCAN, HSE06, dielectric-dependent hybrid and spin–orbit levels of a strained layer in the DFT code, 2 runs (20 atoms): 97 to 131 s each on 16 vCPUs (AMD EPYC, Intel Xeon).", "r²SCAN relaxation of the superlattice (120 atoms): 365 s on 16 vCPUs (AMD EPYC)."]}